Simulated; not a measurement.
{"material": "amorphous SiO₂/largely crystalline HfO₂ with an oxide layer of 50% Ce and 50% Zr", "family": "dipole layers between amorphous silica and largely crystalline hafnia", "design": {"dopant": "Ce", "codopant": "Zr", "share": 50}, "added_cations_1e14_per_cm2": {"Ce": 3.63, "Zr": 3.63}, "method": "Learned potentials made this structure. NEP89 quenched the two films, and PET-MAD relaxed them, and then, with every mass set to 25 u, melted the middle of the stack at 5000 K, held it at 3200 K for 4.5 ps, cooled it to 1400 K in 9 ps and then to 100 K, and relaxed it. r²SCAN at 500 eV (PAW, Γ point, dipole correction) then relaxed it for up to 12 steps, towards 0.12 eV/Å. Atoms tagged 0 stayed where the potentials put them, and those tagged 2 moved as one body. The undoped stacks' and crystalline oxides' values were calculated beforehand in the DFT code, with the same PAW files. A threshold shift is the vacuum step of a blank, which is the same stack with a layer of HfO₂, less this stack's.", "check_against_measurements": "This method missed its check: for six elements, differences between mean shifts were 0.32 V off, where 0.25 was allowed and predicting no change gives 0.44. That supports a large change's direction, and not its size. The other quantities are unchecked. No measured shift was compared for Ce. No measured shift was compared for Zr.", "limits": "There is no silicon channel, gate metal or fixed charge, and the layer was put at the interface by hand. The potentials have no explicit long-range electrostatics. PET-MAD's energies favour large dipoles more than r²SCAN's do, so it probably exaggerates differences between layers. The slab's free faces can set its gap. The melt's height is fixed by an assumed volume for each oxide, which the added thickness mostly repeats.", "note": "This is one small glass. Its step scatters from glass to glass by 0.6 to 1.2 V, depending on the layer, so only the mean of many is a prediction. A state's shares are as the DFT code divides it among the atoms, and another division would give other shares.", "zero_of_the_shifts": "The blank only adds HfO₂ to HfO₂, which should shift nothing, yet its vacuum step lies 0.26 ± 0.05 V from that of the stack with no layer, for an unknown cause. So the zero of these shifts is unsure by about that much, and those from the blank were mostly more negative than the measured ones.", "threshold_shift_of_all_cells_V": {"mean": -0.404, "standard_error": 0.06, "cells": 124, "mean_from_the_stack_with_no_layer": -0.144}, "r2SCAN": {"vacuum_step_hafnia_less_silica_eV": -1.204, "slab_gap_eV": 1.336, "highest_filled_state_shares": {"Si": 0.0, "O": 0.95, "Hf": 0.05, "Ce": 0.0, "Zr": 0.0}, "lowest_empty_state_shares": {"Si": 0.0, "O": 0.03, "Hf": 0.0, "Ce": 0.96, "Zr": 0.0}, "threshold_shift_V": 0.352, "largest_force_left_eV_per_angstrom": 0.067, "dopants": {"Ce": {"effective_coordination_number": 5.22, "oxygen_bond_angstrom": 2.224, "share_of_its_oxygens_on_Si": 0.14, "share_of_its_oxygens_on_Hf": 0.81}, "Zr": {"effective_coordination_number": 5.34, "oxygen_bond_angstrom": 2.085, "share_of_its_oxygens_on_Si": 0.35, "share_of_its_oxygens_on_Hf": 0.55}}, "Si_O_Si_bridges": 43, "oxygens_on_one_Si": 10, "O_O_bonds": 0}, "structure_from_the_learned_potentials": {"cell_angstrom": [10.5, 10.5, 29.0], "elements": "Si O Si O O O O O O Si O O O O Si Si O Si O Si O O O O Si O Si Si O O Si O O Si Si Si O O O Si O Si O O O Si Si Si Si O O O O O O O O O O O Si Si O O Si O O Si O O O O O O O Hf Hf O O Hf O O O Hf O O Hf O Hf O O Hf O Hf O O Hf Hf O O Hf O O Hf O O O O Hf Hf Hf O O O O O Hf O Hf O O O O O O O O Hf Hf O O O Hf Hf Hf O O O O O O Hf Hf O O O O O O O Ce O O O O O Ce Zr Zr O Zr O O Ce Zr O O Ce", "tags": "000101000011010100011110011110011111011001010010000110010001110111100011112121111121212121212111112212112121222211122122222112111221221212221222111111111111111111111111", "positions_angstrom": [[9.522, 5.212, 6.33], [1.116, 10.161, 7.541], [8.882, 2.516, 6.323], [6.565, 0.655, 12.999], [2.77, 6.05, 5.498], [9.453, 0.267, 10.692], [8.828, 3.955, 5.546], [6.67, 3.954, 8.896], [2.35, 8.626, 5.616], [1.227, 9.735, 5.951], [2.638, 9.12, 11.777], [1.984, 2.1, 11.602], [7.623, 1.512, 6.056], [4.1, 8.352, 9.861], [9.323, 7.994, 6.27], [3.481, 4.432, 9.037], [2.025, 3.406, 5.235], [4.542, 7.228, 8.781], [2.175, 1.933, 7.286], [5.982, 2.088, 12.436], [0.203, 8.641, 12.065], [0.821, 1.989, 9.367], [4.405, 1.886, 12.684], [5.944, 7.46, 7.962], [6.15, 8.318, 6.582], [6.3, 2.235, 10.845], [1.615, 8.261, 12.797], [10.314, 7.732, 9.355], [2.656, 0.098, 9.478], [8.635, 5.38, 7.698], [1.447, 2.0, 5.829], [6.961, 9.93, 10.619], [0.166, 0.436, 13.223], [6.942, 9.737, 12.268], [9.736, 5.148, 11.088], [1.278, 3.061, 10.53], [1.71, 0.561, 5.108], [4.29, 3.083, 9.373], [2.727, 3.523, 14.246], [3.375, 7.465, 6.066], [9.518, 6.581, 5.488], [9.855, 10.03, 12.143], [7.717, 8.217, 6.162], [4.384, 5.741, 9.394], [3.365, 7.484, 7.691], [2.111, 4.739, 6.211], [2.661, 9.091, 10.134], [8.258, 4.146, 8.673], [6.875, 0.624, 7.222], [3.033, 4.495, 7.507], [9.944, 7.774, 7.776], [8.453, 9.52, 12.773], [1.888, 9.081, 14.224], [5.924, 9.937, 6.675], [8.842, 2.826, 7.921], [8.971, 8.51, 9.839], [4.935, 7.755, 5.611], [0.576, 4.932, 6.71], [10.242, 9.147, 5.582], [1.312, 8.337, 9.595], [8.337, 9.989, 9.711], [5.832, 2.661, 9.356], [5.98, 1.523, 8.215], [10.067, 6.764, 17.72], [5.911, 7.631, 14.178], [8.749, 4.281, 10.159], [1.372, 1.504, 15.585], [1.67, 0.915, 8.438], [10.326, 1.927, 5.951], [8.086, 10.448, 8.068], [2.156, 4.277, 9.918], [5.992, 8.559, 12.801], [10.136, 1.48, 18.067], [7.917, 8.855, 19.445], [1.361, 4.848, 23.888], [2.974, 2.75, 16.297], [8.366, 6.293, 22.357], [10.132, 4.069, 14.329], [9.801, 3.938, 17.695], [1.363, 0.202, 18.472], [8.367, 1.343, 20.167], [1.38, 1.437, 20.184], [6.609, 2.458, 21.882], [9.999, 2.847, 19.643], [1.354, 2.405, 23.825], [4.382, 7.572, 14.705], [3.11, 3.7, 23.464], [4.838, 6.458, 20.268], [6.611, 3.707, 23.468], [6.635, 0.562, 17.88], [4.864, 10.099, 23.884], [3.072, 2.879, 19.699], [10.108, 7.7, 21.867], [3.333, 7.708, 19.714], [1.309, 3.982, 16.211], [6.853, 8.338, 15.31], [7.868, 4.618, 17.553], [8.518, 0.02, 18.596], [6.614, 10.427, 22.071], [8.367, 10.105, 23.882], [6.398, 2.707, 19.724], [3.114, 5.171, 22.072], [6.495, 6.148, 13.85], [6.601, 7.303, 19.67], [10.111, 10.426, 22.06], [1.258, 3.927, 19.624], [3.109, 2.45, 21.876], [4.718, 1.953, 15.636], [4.864, 1.042, 22.362], [10.114, 8.954, 23.45], [1.362, 1.039, 22.349], [10.103, 2.454, 21.87], [1.337, 9.518, 16.792], [8.396, 5.714, 15.754], [5.197, 8.725, 19.22], [8.362, 2.412, 23.834], [4.864, 6.29, 22.361], [8.351, 6.412, 20.313], [3.115, 8.953, 23.454], [6.624, 7.706, 21.875], [3.118, 7.699, 21.872], [3.116, 10.423, 22.064], [4.858, 4.851, 23.892], [9.821, 8.209, 14.869], [9.097, 9.504, 16.961], [1.364, 7.657, 23.82], [4.886, 1.206, 20.078], [10.086, 2.8, 15.942], [1.423, 5.063, 14.255], [8.374, 7.662, 23.832], [6.613, 5.178, 22.078], [3.23, 4.009, 17.86], [8.362, 1.046, 22.356], [1.363, 6.285, 22.354], [4.679, 10.426, 18.382], [4.857, 2.408, 23.838], [1.508, 6.713, 20.073], [4.869, 7.658, 23.83], [8.363, 4.856, 23.889], [10.113, 5.172, 22.068], [6.428, 3.242, 17.739], [6.619, 8.955, 23.46], [10.109, 3.702, 23.46], [1.365, 10.099, 23.875], [3.021, 7.16, 17.815], [9.067, 1.088, 15.448], [10.379, 9.739, 19.386], [6.757, 3.158, 13.382], [1.791, 6.391, 15.683], [2.838, 9.618, 19.292], [1.455, 5.472, 17.801], [4.82, 3.765, 20.065], [7.094, 6.462, 17.922], [1.71, 6.654, 12.962], [3.046, 1.483, 18.04], [4.141, 9.68, 16.649], [6.742, 1.626, 15.704], [10.486, 10.002, 15.309], [8.504, 7.674, 16.217], [8.021, 3.368, 15.765], [7.962, 4.809, 13.964], [10.327, 6.309, 10.122], [0.303, 3.971, 11.472], [2.52, 1.326, 13.363], [2.962, 8.222, 15.946], [8.169, 3.844, 19.579], [8.969, 5.599, 12.408], [9.954, 7.679, 19.62]]}, "structure_after_r2SCAN": {"cell_angstrom": [10.5, 10.5, 29.0], "elements": "Si O Si O O O O O O Si O O O O Si Si O Si O Si O O O O Si O Si Si O O Si O O Si Si Si O O O Si O Si O O O Si Si Si Si O O O O O O O O O O O Si Si O O Si O O Si O O O O O O O Hf Hf O O Hf O O O Hf O O Hf O Hf O O Hf O Hf O O Hf Hf O O Hf O O Hf O O O O Hf Hf Hf O O O O O Hf O Hf O O O O O O O O Hf Hf O O O Hf Hf Hf O O O O O O Hf Hf O O O O O O O Ce O O O O O Ce Zr Zr O Zr O O Ce Zr O O Ce", "tags": "000101000011010100011110011110011111011001010010000110010001110111100011112121111121212121212111112212112121222211122122222112111221221212221222111111111111111111111111", "positions_angstrom": [[9.522, 5.212, 6.33], [1.116, 10.161, 7.541], [8.882, 2.516, 6.323], [6.438, 0.729, 12.957], [2.77, 6.05, 5.498], [9.405, 0.403, 10.636], [8.828, 3.955, 5.546], [6.67, 3.954, 8.896], [2.35, 8.626, 5.616], [1.227, 9.735, 5.951], [2.668, 9.216, 11.733], [1.951, 2.109, 11.565], [7.623, 1.512, 6.056], [4.12, 8.369, 9.847], [9.323, 7.994, 6.27], [3.479, 4.437, 9.034], [2.025, 3.406, 5.235], [4.542, 7.228, 8.781], [2.175, 1.933, 7.286], [5.956, 2.195, 12.385], [0.191, 8.864, 12.002], [0.809, 2.003, 9.351], [4.375, 2.134, 12.624], [5.944, 7.46, 7.962], [6.15, 8.318, 6.582], [6.324, 2.268, 10.816], [1.588, 8.462, 12.735], [10.334, 7.781, 9.346], [2.697, 0.128, 9.443], [8.635, 5.38, 7.698], [1.447, 2.0, 5.829], [6.944, 9.994, 10.559], [0.092, 0.647, 13.178], [6.894, 9.838, 12.2], [9.738, 5.202, 11.044], [1.253, 3.09, 10.507], [1.71, 0.561, 5.108], [4.282, 3.086, 9.362], [2.667, 3.76, 14.116], [3.375, 7.465, 6.066], [9.518, 6.581, 5.488], [9.809, 10.219, 12.099], [7.717, 8.217, 6.162], [4.378, 5.745, 9.396], [3.365, 7.484, 7.691], [2.111, 4.739, 6.211], [2.692, 9.127, 10.102], [8.258, 4.146, 8.673], [6.875, 0.624, 7.222], [3.033, 4.495, 7.507], [9.944, 7.774, 7.776], [8.407, 9.698, 12.728], [1.841, 9.318, 14.139], [5.924, 9.937, 6.675], [8.842, 2.826, 7.921], [9.014, 8.585, 9.846], [4.935, 7.755, 5.611], [0.576, 4.932, 6.71], [10.242, 9.147, 5.582], [1.342, 8.365, 9.581], [8.338, 10.041, 9.688], [5.822, 2.669, 9.334], [5.98, 1.523, 8.215], [9.983, 7.095, 17.588], [5.826, 7.752, 14.061], [8.77, 4.288, 10.149], [1.34, 1.778, 15.494], [1.67, 0.915, 8.438], [10.326, 1.927, 5.951], [8.086, 10.448, 8.068], [2.152, 4.294, 9.913], [5.942, 8.64, 12.669], [10.08, 1.865, 17.871], [7.839, 9.27, 19.314], [1.29, 5.276, 23.716], [2.963, 3.103, 16.197], [8.295, 6.721, 22.186], [10.082, 4.309, 14.236], [9.764, 4.313, 17.575], [1.307, 0.575, 18.302], [8.29, 1.742, 19.978], [1.297, 1.83, 20.005], [6.538, 2.885, 21.71], [9.952, 3.227, 19.493], [1.283, 2.832, 23.653], [4.303, 7.757, 14.607], [3.039, 4.128, 23.292], [4.778, 6.878, 20.101], [6.54, 4.135, 23.296], [6.578, 0.891, 17.638], [4.793, 10.526, 23.712], [3.035, 3.261, 19.552], [10.037, 8.128, 21.695], [3.266, 8.111, 19.557], [1.26, 4.25, 16.101], [6.782, 8.49, 15.153], [7.82, 4.968, 17.431], [8.452, 0.394, 18.434], [6.543, 10.855, 21.899], [8.296, 10.533, 23.71], [6.332, 3.133, 19.59], [3.043, 5.599, 21.9], [6.379, 6.25, 13.752], [6.538, 7.712, 19.501], [10.04, 10.854, 21.889], [1.206, 4.314, 19.48], [3.038, 2.878, 21.705], [4.668, 2.248, 15.516], [4.793, 1.469, 22.19], [10.043, 9.382, 23.278], [1.291, 1.466, 22.178], [10.032, 2.882, 21.699], [1.254, 9.795, 16.698], [8.352, 5.991, 15.604], [5.129, 9.11, 18.998], [8.291, 2.84, 23.662], [4.793, 6.717, 22.189], [8.279, 6.829, 20.145], [3.044, 9.38, 23.283], [6.553, 8.133, 21.704], [3.046, 8.126, 21.7], [3.045, 10.851, 21.892], [4.787, 5.278, 23.72], [9.773, 8.461, 14.774], [8.992, 9.805, 16.821], [1.292, 8.085, 23.648], [4.822, 1.621, 19.865], [10.047, 3.071, 15.879], [1.361, 5.298, 14.162], [8.303, 8.089, 23.661], [6.542, 5.606, 21.907], [3.2, 4.379, 17.72], [8.291, 1.473, 22.184], [1.292, 6.712, 22.182], [4.613, 10.805, 18.173], [4.786, 2.835, 23.666], [1.433, 7.123, 19.901], [4.798, 8.086, 23.659], [8.292, 5.283, 23.717], [10.042, 5.599, 21.896], [6.357, 3.611, 17.608], [6.548, 9.383, 23.288], [10.038, 4.129, 23.288], [1.294, 10.526, 23.703], [2.962, 7.49, 17.684], [8.99, 1.374, 15.33], [10.298, 10.163, 19.217], [6.773, 3.239, 13.34], [1.712, 6.665, 15.578], [2.78, 10.018, 19.131], [1.37, 5.812, 17.672], [4.752, 4.181, 19.932], [7.068, 6.844, 17.762], [1.646, 6.855, 12.876], [2.981, 1.851, 17.883], [4.049, 10.037, 16.451], [6.723, 1.897, 15.54], [10.404, 10.245, 15.218], [8.431, 7.942, 16.118], [7.989, 3.642, 15.692], [7.919, 4.996, 13.874], [10.347, 6.346, 10.082], [0.303, 4.028, 11.463], [2.513, 1.526, 13.383], [2.913, 8.494, 15.841], [8.113, 4.247, 19.441], [8.928, 5.737, 12.308], [9.895, 8.088, 19.469]]}, "run_times": ["melt and quench of 2 cells with the learned potential PET-MAD, 64 runs (168 atoms): 3,961 to 6,236 s each on 4 vCPUs (AMD EPYC, Intel Xeon).", "r²SCAN relaxation, 126 runs (168 atoms): 419 to 7,261 s each on 16 vCPUs (AMD EPYC, Intel Xeon).", "HSE06 single point, 4 runs (168 atoms): 572 to 2,660 s each on 16 vCPUs (AMD EPYC, Intel Xeon).", "r²SCAN relaxation, with no result as it passed its time limit: 21,604 s on 16 vCPUs (AMD EPYC)."]}